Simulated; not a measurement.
{"formula": "MgVP2O7", "space_group": "P-1", "property": "electric field gradients and quadrupole couplings", "method": {"name": "r²SCAN+U (U = 1 eV on V)", "program": "dft", "known_error": "In our tests on 74 crystals, none a known magnet or with a U, 83 quadrupole couplings lay typically 10% from the measured ones, but small ones can be far off, and in four salts with nearly degenerate d orbitals Fe's Mössbauer splittings were mostly 1.6 to 3 times too large."}, "notes": ["The gradients are for atoms at rest. Vzz is the tensor's principal value of largest size. A coupling is the size of eQVzz/h, for the isotope's tabulated quadrupole moment Q (Stone, IAEA, INDC(NDS)-0833, 2021). A site's number counts its element's sites in the structure's order.", "The gradients are those of the magnetic state, whose order, uneven filling of the orbitals or slight distortion can give a site a gradient or an asymmetry that the structure's symmetry forbids. Where it makes a site's atoms differ, the largest is given. An NQR line leaves out the hyperfine field of that order, which would split it.", "The remaining notes are on the crystal's structure and ground state.", "In our tests on oxides, the gap in r²SCAN with a U missed measured ones by 0.5 eV on average, and was about as often too wide as too narrow.", "r²SCAN+U can choose the wrong magnetic order, or give one to a crystal that really has none."], "caution": "The crystal's structure or ground state is in some doubt; see the notes after the results.", "values": {"sites": {"Mg": {"Vzz_1e21_V_per_m2": -1.8, "asymmetry": 0.49, "isotope": "25Mg", "quadrupole_coupling_size_MHz": 8.68, "highest_NQR_line_MHz": 2.5}, "V": {"Vzz_1e21_V_per_m2": 4.12, "asymmetry": 0.61, "Vzz_axis": "at 84° to its shortest bond (to O)", "isotope": "51V", "quadrupole_coupling_size_MHz": 5.18, "highest_NQR_line_MHz": 1.07}, "P1": {"Vzz_1e21_V_per_m2": 6.73, "asymmetry": 0.26}, "P2": {"Vzz_1e21_V_per_m2": 4.37, "asymmetry": 0.17}, "O1": {"Vzz_1e21_V_per_m2": 12.9, "asymmetry": 0.44, "isotope": "17O", "quadrupole_coupling_size_MHz": 8.0, "highest_NQR_line_MHz": 2.32}, "O2": {"Vzz_1e21_V_per_m2": 9.16, "asymmetry": 0.45, "isotope": "17O", "quadrupole_coupling_size_MHz": 5.67, "highest_NQR_line_MHz": 1.64}, "O3": {"Vzz_1e21_V_per_m2": 8.67, "asymmetry": 0.62, "isotope": "17O", "quadrupole_coupling_size_MHz": 5.37, "highest_NQR_line_MHz": 1.51}, "O4": {"Vzz_1e21_V_per_m2": 9.22, "asymmetry": 0.63, "isotope": "17O", "quadrupole_coupling_size_MHz": 5.71, "highest_NQR_line_MHz": 1.6}, "O5": {"Vzz_1e21_V_per_m2": 8.76, "asymmetry": 0.19, "isotope": "17O", "quadrupole_coupling_size_MHz": 5.42, "highest_NQR_line_MHz": 1.61}, "O6": {"Vzz_1e21_V_per_m2": 8.45, "asymmetry": 0.36, "isotope": "17O", "quadrupole_coupling_size_MHz": 5.23, "highest_NQR_line_MHz": 1.53}, "O7": {"Vzz_1e21_V_per_m2": 7.71, "asymmetry": 0.72, "isotope": "17O", "quadrupole_coupling_size_MHz": 4.78, "highest_NQR_line_MHz": 1.32}}}, "structure": {"cell": {"a": 6.389, "b": 6.489, "c": 6.593, "alpha": 82.26, "beta": 64.42, "gamma": 80.69}, "sites": [["Mg", "2i", 0.2045, 0.1483, 0.3583], ["V", "2i", 0.3886, 0.3323, 0.7288], ["P", "2i", 0.1397, 0.6219, 0.194], ["P", "2i", 0.2678, 0.8409, 0.7448], ["O", "2i", 0.0966, 0.7608, 0.9889], ["O", "2i", 0.1031, 0.9359, 0.6372], ["O", "2i", 0.1083, 0.357, 0.6191], ["O", "2i", 0.2268, 0.3979, 0.1204], ["O", "2i", 0.3059, 0.7312, 0.234], ["O", "2i", 0.425, 0.9909, 0.7539], ["O", "2i", 0.4275, 0.6508, 0.6311]], "relaxed_in": "r²SCAN+U (U = 1 eV on V)", "starting_structure": "a calculated one from the Materials Project"}, "ground_state": {"method": "r²SCAN+U", "program": "dft", "energy_above_hull_meV_per_atom": 47, "magnetic_order": "ferromagnetic", "kind_of_order_is_decided_in_this_method": false}, "notes_on_the_results": {"notes": ["By Löwdin's projections, V's d orbitals hold 3.51 electrons, and dxy + dx²−y² − (dxz + dyz)/2 − dz² is +0.04, with z along the axis of Vzz. These counts move charge from anions to cations, so they compare only between sites with like neighbours, and to about 0.03 electron. A positive imbalance makes Vzz more positive, but uneven p orbitals, which aren't counted, often outweigh it.", "The remaining notes are on the crystal's structure and ground state.", "Another structure of this formula, one from the Materials Project in space group P2_1/c, lies 37 meV per atom below the crystal.", "The magnetic order is undecided, since the lowest states are too close to rank with confidence.", "The gap depends on the order: in r²SCAN+U and on the same k-points, another state, with opposed spins and no net moment, has a gap that is 0.11 eV wider."]}, "run_times": {"this_property": ["r²SCAN+U single point with electric field gradients (22 atoms, 192 k-points, spin-polarised): 52 s on 16 vCPUs (AMD EPYC).", "r²SCAN+U single point (22 atoms, 192 k-points, spin-polarised): 61 s on 16 vCPUs (AMD EPYC).", "Together these used 30 vCPU-minutes."]}}